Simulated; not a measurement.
{"formula": "CaPt3O6", "space_group": "Cmmm", "property": "Seebeck coefficient against doping and temperature", "of": {"carriers": "holes"}, "method": {"name": "Boltzmann equation at a constant relaxation time, on HSE06's bands with spin–orbit coupling, as our own script fitted them to its levels and r²SCAN's", "program": "The DFT code and BoltzTraP2 26.3.1", "known_error": "In our tests on 16 doped crystals with gaps under 1 eV in r²SCAN, it missed 66 measured coefficients by 20 μV/K in the median, and nine in ten by under 70."}, "notes": ["BoltzTraP2 interpolated the bands from 454 k-points that symmetry leaves distinct, and misses further points near the edges by about 1 meV.", "Each mass is that of one parabolic band with as many holes and the same conductivity or Seebeck coefficient. Those are of the holes alone, and count the undoped crystal's own among them.", "While one sign of carrier conducts, the coefficient depends on how the relaxation time changes with energy, and not on its length. The second set of values has scattering in proportion to the density of states, which in doped crystals missed measurements by more, nearly always falling short, and sometimes had the wrong sign.", "The highest power factor is sought among the dopings of 10¹⁷ to 10²¹ per cm³ that give the coefficient the carriers' own sign, and leave the Fermi level within 0.5 eV of the gap.", "Doping only moves the Fermi level in the static crystal's bands, which is crude at 10²¹ per cm³. Phonon drag and polarons are left out, and whether the crystal can be so doped or so heated isn't calculated."], "caution": "Some of these results are doubtful; see the notes after them.", "structure": {"cell": {"a": 7.228, "b": 10.181, "c": 3.228}, "sites": [["Ca", "2a", 0, 0, 0], ["Pt", "2b", 0.5, 0, 0], ["Pt", "4f", 0.25, 0.25, 0.5], ["O", "4j", 0, 0.1625, 0.5], ["O", "8p", 0.2059, 0.3699, 0]], "relaxed_in": "r²SCAN", "starting_structure": "a calculated one, made by putting other elements into a structure from the Materials Project or the Crystallography Open Database and relaxing it with the learned potential PET-OMat"}, "values": {"net_doping_per_cm3": [1e+18, 1e+19, 1e+20, 1e+21], "seebeck_coefficient_microvolt_per_K": {"300 K": [682, 483, 282, 65], "600 K": [710, 512, 312, 98], "900 K": [509, 523, 329, 119]}, "seebeck_coefficient_with_scattering_by_density_of_states_microvolt_per_K": {"300 K": [721, 522, 322, 96], "600 K": [749, 551, 350, 133], "900 K": [619, 565, 369, 157]}, "seebeck_coefficient_by_axis_microvolt_per_K": {"a": {"300 K": [601, 402, 200, -9], "600 K": [528, 437, 238, 32], "900 K": [-738, -306, 251, 78]}, "b": {"300 K": [596, 398, 196, -5], "600 K": [537, 438, 238, 40], "900 K": [-765, -338, 250, 76]}, "c": {"300 K": [682, 483, 283, 65], "600 K": [710, 512, 312, 98], "900 K": [608, 526, 330, 119]}}, "conductivity_over_relaxation_time_1e18_per_ohm_m_s": {"300 K": [0.039, 0.39, 3.9, 39], "600 K": [0.039, 0.39, 3.9, 38], "900 K": [0.073, 0.39, 3.8, 37]}, "conductivity_over_relaxation_time_by_axis_1e18_per_ohm_m_s": {"a": {"300 K": [0.00023, 0.0022, 0.02, 0.064], "600 K": [0.00013, 0.0012, 0.011, 0.055], "900 K": [0.0065, 0.0019, 0.0081, 0.049]}, "b": {"300 K": [0.00031, 0.0031, 0.027, 0.084], "600 K": [0.00017, 0.0016, 0.015, 0.075], "900 K": [0.0093, 0.0027, 0.011, 0.069]}, "c": {"300 K": [0.12, 1.2, 12, 120], "600 K": [0.12, 1.2, 12, 110], "900 K": [0.2, 1.2, 11, 110]}}, "undoped_seebeck_coefficient_microvolt_per_K": {"600 K": 524, "900 K": 358}, "undoped_seebeck_coefficient_with_scattering_by_density_of_states_microvolt_per_K": {"600 K": 599, "900 K": 532}, "undoped_seebeck_coefficient_by_axis_microvolt_per_K": {"a": {"600 K": -984, "900 K": -718}, "b": {"600 K": -1009, "900 K": -744}, "c": {"600 K": 833, "900 K": 551}}, "undoped_conductivity_over_relaxation_time_1e18_per_ohm_m_s": {"600 K": 0.0013, "900 K": 0.054}, "undoped_conductivity_over_relaxation_time_by_axis_1e18_per_ohm_m_s": {"a": {"600 K": 0.00029, "900 K": 0.01}, "b": {"600 K": 0.00036, "900 K": 0.014}, "c": {"600 K": 0.0032, "900 K": 0.14}}, "undoped_carriers_of_each_sign_per_cm3": {"600 K": 2.5e+16, "900 K": 1.1e+18}, "fermi_level_below_the_valence_band_top_eV": {"300 K": [-0.16, -0.1, -0.04, 0.07], "600 K": [-0.34, -0.22, -0.1, 0.07], "900 K": [-0.49, -0.35, -0.17, 0.07]}, "conductivity_mass_in_electron_masses": {"300 K": [0.72, 0.72, 0.72, 0.73], "600 K": [0.73, 0.73, 0.73, 0.75], "900 K": [0.74, 0.74, 0.74, 0.76]}, "seebeck_mass_in_electron_masses": {"300 K": [4.3, 4.3, 4.1, 2.2], "600 K": [2.7, 2.7, 2.6, 1.8], "900 K": [2.0, 2.0, 2.0, 1.5]}, "highest_power_factor_over_relaxation_time_1e10_W_per_m_K2_s": {"300 K": 39, "600 K": 54, "900 K": 64}, "doping_at_that_power_factor_per_cm3": {"300 K": 3e+20, "600 K": 4e+20, "900 K": 5e+20}, "seebeck_coefficient_at_that_power_factor_microvolt_per_K": {"300 K": 185, "600 K": 187, "900 K": 188}, "gap_of_these_bands_eV": 1.02}, "ground_state": {"method": "r²SCAN", "program": "dft", "energy_above_hull_meV_per_atom": 0, "magnetic_order": "none"}, "notes_on_the_results": {"notes": ["The bands are r²SCAN's, corrected by a fit to HSE06's own levels at 54 k-points. Near the edges the fit misses a point that is left out of it by about 5 meV, on average.", "The bands have a gap of 1.02 eV, against a gap of 0.26 eV in r²SCAN with spin–orbit coupling.", "Within 0.3 eV of their top, the valence bands have maxima at the zone-boundary point k = (0.5, 0.5, 0.5) (one valley). Here k is in the reciprocal axes of the conventional cell. Valleys with a barrier of under 15 meV between them count as one.", "The undoped crystal's own electrons and holes change the coefficient by 10 μV/K or more up to 10¹⁸ per cm³ at 900 K, and the second set's often at heavier doping and lower temperature too. Those values hang on the gap, and on giving electrons and holes the same relaxation time.", "The undoped values hang on the gap, and the coefficient above all on the assumption that electrons and holes have the same relaxation time. At 600 K they hold only for a perfect crystal, since a real one's defects can outnumber so few carriers. At 300 K the gap is too wide for the sums to give them.", "The values without an axis are for grains of all orientations side by side. It can conduct under 5% as well along a and along b as it does at best, so the coefficient there is of little use, and a few carriers of the other sign can set it.", "The remaining notes are on the crystal's structure and ground state.", "In r²SCAN, a gap as narrow as this crystal's is often half the real one, or less."]}, "run_times": {"this_property": ["r²SCAN+SOC single point with band energies, 8 runs (10 atoms, 144 k-points): from 8 s (bands at 12 k-points) to 22 s (bands at 124 k-points) on 16 vCPUs (AMD EPYC), summing to 1.9 min.", "Gaussian-process model of a hybrid's correction to the bands, 4 runs: 1 to 2 s each on 4 vCPUs (AMD EPYC), summing to 5 s.", "HSE06+SOC single point with band energies, 3 runs (10 atoms, 45 k-points, light settings): from 43 s (bands at 18 k-points) to 47 s (bands at 12 k-points) on 16 vCPUs (AMD EPYC), summing to 2.3 min.", "BoltzTraP2, band interpolation and Boltzmann transport (10 atoms, 5 bands, 454 irreducible k-points): 5 s on 4 vCPUs (AMD EPYC).", "BoltzTraP2, band interpolation and search for valleys (10 atoms, 5 bands, 454 irreducible k-points): 3 s on 4 vCPUs (AMD EPYC).", "Together these used 67 vCPU-minutes."]}}